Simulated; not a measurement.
{"formula": "Li2AgNiCl6", "space_group": "P1", "property": "effective masses", "method": {"name": "r²SCAN+U without spin–orbit coupling or phonons, as the bare bands' conductivity masses, averaged over each edge's carriers at 300 K", "program": "The DFT code and BoltzTraP2 26.3.1"}, "notes": ["A carrier's mass is the harmonic mean over directions.", "The distance to the next band is the least at one k-point, among the states within 0.1 eV of the edge.", "The moments are held in their order, which a real crystal may have lost at 300 K. Another order, even of nearly the same energy, can halve or double a heavy mass.", "Values are capped at 50 mₑ. A heavier mass is only rough, and the interpolation's noise can make it far too light.", "These masses can depend strongly on the U, and with the same U two codes differed by a quarter in one of our tests. Real carriers in such a crystal may hop as small polarons, which are left out.", "The remaining notes are on the crystal's structure and ground state.", "r²SCAN+U can choose the wrong magnetic order, or give one to a crystal that really has none."], "caution": "Some of these results are doubtful; see the notes after them.", "structure": {"cell": {"a": 6.178, "b": 6.311, "c": 6.681, "alpha": 63.44, "beta": 89.29, "gamma": 62.49}, "sites": [["Li", "1a", 0, 0, 0], ["Li", "1a", 0.4873, 0.0395, 0.4727], ["Ag", "1a", 0.2863, 0.4277, 0.9096], ["Ni", "1a", 0.7955, 0.417, 0.4234], ["Cl", "1a", 0.0572, 0.2471, 0.1905], ["Cl", "1a", 0.1844, 0.2484, 0.6837], ["Cl", "1a", 0.4068, 0.5457, 0.1857], ["Cl", "1a", 0.5593, 0.5635, 0.6748], ["Cl", "1a", 0.7217, 0.8665, 0.2123], ["Cl", "1a", 0.8609, 0.972, 0.6645]], "relaxed_in": "r²SCAN+U (U = 2.4 eV on Ni)", "starting_structure": "a calculated one from the Alexandria database"}, "values": {"electron_mass_mₑ": 2.3, "electron_masses_by_direction_mₑ": {"at 5° from c": 1.1, "at 6° from a": 2.9, "normal to the ac plane": "over 50"}, "electron_density_of_states_mass_mₑ": 3.6, "effective_density_of_conduction_states_at_300_K_per_cm3": 1.7e+20, "distance_to_the_next_conduction_band_of_its_spin_eV": 2.24, "hole_mass_mₑ": 4.9, "hole_masses_by_direction_mₑ": {"at 5° from c": 2.4, "at 5° from a": 6.8, "normal to the ac plane": 25}, "hole_density_of_states_mass_mₑ": 5.4, "effective_density_of_valence_states_at_300_K_per_cm3": 3.2e+20, "distance_to_the_next_valence_band_of_its_spin_eV": 0.03}, "ground_state": {"method": "r²SCAN+U", "program": "dft", "energy_above_hull_meV_per_atom": 45, "magnetic_order": "antiferromagnetic", "kind_of_order_is_decided_in_this_method": false}, "notes_on_the_results": {"notes": ["Electrons: 1.07 mₑ at 5° from c, 2.85 at 6° from a and 170 normal to the ac plane, with a harmonic mean of 2.32. Their density-of-states mass, with all bands and valleys, is 3.63 mₑ. At the edge's own wavevector, the next band of its spin lies 2.36 eV higher. Among the states within 0.1 eV of the edge, that vertical distance falls to about 2.24 eV.", "The gap of these bands, 0.48 eV, is well under HSE06's, 1.31, but HSE06 can overstate the gaps of such compounds, so either may be the nearer.", "The real crystal may be a metal, without these band edges.", "The magnetic cell is twice as large as the crystal's primitive cell. That folds the bands, so the next band can be the same one, brought from another wavevector.", "The remaining notes are on the crystal's structure and ground state.", "The crystal's relaxation began in space group R3 with 10 atoms in the primitive cell, and didn't keep that symmetry.", "Against the structure on which the magnetic orders were first compared, the lowest one's relaxation strains the crystal by up to 5.9% and shifts atoms by up to 0.15 Å.", "The crystal has moments on Ag, which has no U, and in our tests on such compounds the gap in r²SCAN+U was typically a third of HSE06's."], "on_the_method": {"known_error": "We have no test on magnets or on bands as narrow as its holes', whose masses depend strongly on the functional and the U, and whose real carriers often hop as small polarons."}}, "run_times": {"this_property": ["r²SCAN+U single point with band energies, 6 runs (20 atoms, 224 k-points, spin-polarised): from 1.7 min (bands at 74 k-points) to 6.5 min (bands at 320 k-points) on 16 vCPUs (Intel Xeon), summing to 23 min.", "BoltzTraP2, band interpolation and Boltzmann transport (20 atoms, 10 bands, 607 irreducible k-points): 11 s on 4 vCPUs (AMD EPYC).", "Together these used 6.2 vCPU-hours."]}}